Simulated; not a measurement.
{"reaction": "LuEt3 → LuHEt2 + C2H4", "what": "β-Hydride elimination from Et in triethyllutetium, in the gas", "ligands": {"Et": "ethyl"}, "about": "Each species is calculated as one uncharged molecule in vacuum, in its lowest form found, whatever its form in a real solid, liquid or vapour. Molecules are chosen to fill series, and some have never been made.", "series": ["β-Hydride elimination from Et in MEt3, in the gas", "β-Hydride elimination from X in LuX3, in the gas"], "method": {"program": "The DFT code, in Gaussian basis sets, with all electrons and scalar relativity (X2C).", "structures": "Shapes, conformers and spins were searched with the learned potential OrbMol-v2. The lowest few of each spin were then relaxed in PBE0-D3(BJ), which also gave the harmonic vibrations. That used x2c-TZVPPall on C and H, and the energies' basis on other atoms.", "energies": "Single points on those structures, each with a search for lower electronic states, in x2c-TZVPPall (quadruple zeta from K on) with added diffuse functions, and with no counterpoise correction. Open shells are unrestricted, and so is a singlet where that lowers it. Each species has the spin that is lowest in ωB97M-V, which is the main method. ωB97M(2) is a double hybrid.", "CCSD(T)": "On restricted Hartree–Fock orbitals, in x2c-TZVPPall, plus MP2's change on going to x2c-QZVPPall with added diffuse functions. Hf to Hg instead have cc-pwCVTZ-PP and cc-pwCVQZ-PP, with core potentials. The valence is correlated, with any shells just under it, and the rest is frozen. It isn't extrapolated to a complete basis.", "thermal_terms": "An ideal gas at 1 bar, of rigid rotors with PBE0-D3(BJ)'s unscaled harmonic vibrations. The entropy of modes under about 100 cm⁻¹ is damped by Grimme's formula. Only one conformer counts, so entropies and free energies of floppy molecules are rough. All the methods share these terms, and the spin–orbit shift.", "charges_and_bond_orders": "Intrinsic charges and spin populations come from the DFT code's own form of intrinsic atomic orbitals, and bond orders are Wiberg–Mayer indices in similar orbitals.", "spin_orbit_coupling": "Its shift is that of self-consistent two-component PBE0, in a triple-zeta basis with spin–orbit core potentials on heavy atoms. A light degenerate radical has its first-order lowering instead, and a free F, Cl or Br atom has its hydride's shift plus that lowering (an atom's from the DFT code's built-in PBE atom)."}, "check_against_measurements": "This kind of step is unchecked, as the check had no such case. On 16 measured enthalpies of reductive elimination (of H2, CH4, SiH4 or a halogen, mostly from groups 13 and 14), ωB97M-V is off by a mean of 11 kJ/mol (3.7%), and passes the marks that were set beforehand.", "check_of_the_search": "Of 139 random reactions that were searched again, with 2.5 times the effort and other random starts, 0 of 263 species and 2 of 32 saddles came out over 4 kJ/mol lower. The largest fall in a barrier was 41 kJ/mol (13%). The reaction enthalpies moved by a mean of 0.1 kJ/mol (0.04%). That leaves out 1 whose repeat hadn't ended.", "products_less_reactants": {"enthalpy_at_298_K_kJ_per_mol": {"ωB97M-V": 112.4, "PBE0-D3(BJ)": 128.5, "r²SCAN-D4": 127.3, "ωB97M(2)": 117.9, "CCSD(T)": 113.2}, "agreement": "The 5 values agree on its sign. They span 16 kJ/mol, or 14% of ωB97M-V's.", "its_parts_kJ_per_mol": {"ωB97M-V electronic energy": 127.9, "spin–orbit shift": -0.1, "PBE0-D3(BJ) zero-point energy": -17.0, "heating to 298 K": 1.6}, "PBE0-D3(BJ)_entropy_at_298_K_J_per_mol_K": 160, "ωB97M-V_Gibbs_energy_at_1_bar_kJ_per_mol": {"298 K": 65, "500 K": 30, "700 K": -3}, "D3(BJ)_dispersion's_part_of_PBE0's_value_kJ_per_mol": 11.1}, "barrier": {"path": "One step, in the reactant's spin, in which a hydrogen moves from the ligand's β carbon to the centre, through a four-membered ring. No other mechanism was searched, and one may be faster.", "search": "It's the lowest found in 32 tries with the learned potential OrbMol-v2, refined in PBE0-D3(BJ). It was followed downhill to both sides in PBE0-D3(BJ) too.", "check_against_measurements": "This reaction counts as unchecked, as the check had too few cases like it. A check on 9 measured activation energies (of β-hydride elimination from alkyls of B, Al and Ga, and of the decay of SiH4, Si2H6 and GeH4) missed its marks, as only 5 gave a saddle in PBE0. With ωB97M-V added for such saddles, 9 of the same cases give one, and ωB97M-V is off by a mean of 10 kJ/mol (6.3%), and most on Si2H6, whose saddle lies under its products. Its changes between like molecules are 83% off, and too few are clear for a verdict.", "notes": ["In enthalpy the saddle lies below the separate products, so parting those takes more than this barrier."], "from_the_separate_reactants_to_the_saddle_without_tunnelling": {"enthalpy_at_298_K_kJ_per_mol": {"ωB97M-V": 74.2, "PBE0-D3(BJ)": 78.7, "r²SCAN-D4": 71.9, "ωB97M(2)": 76.8, "CCSD(T)": 74.7}, "agreement": "The 5 values agree on its sign. They span 7 kJ/mol, or 9% of ωB97M-V's.", "its_parts_kJ_per_mol": {"ωB97M-V electronic energy": 85.8, "spin–orbit shift": 0.1, "PBE0-D3(BJ) zero-point energy": -9.7, "heating to 298 K": -2.0}, "PBE0-D3(BJ)_entropy_at_298_K_J_per_mol_K": -16, "ωB97M-V_Gibbs_energy_at_1_bar_kJ_per_mol": {"298 K": 79, "500 K": 81, "700 K": 83}, "D3(BJ)_dispersion's_part_of_PBE0's_value_kJ_per_mol": 0.0}, "saddle_in_PBE0-D3(BJ)": {"imaginary_wavenumber_cm⁻¹": 220, "breaking": [{"bond": "C–H", "length_Å": 2.057, "order": 0.2}, {"bond": "Lu–C", "length_Å": 2.533, "order": 0.32}], "forming": [{"bond": "Lu–H", "length_Å": 1.993, "order": 0.55}], "moving_hydrogen's_intrinsic_charge_e": -0.33, "centre's_intrinsic_charge_e": 1.13, "atoms_Å": "Lu 0.000 0.000 0.000; C -0.881 0.411 2.569; C 0.428 0.721 2.391; H -1.191 -0.547 2.961; H -1.655 1.165 2.528; H -1.783 -0.268 0.849; H 0.739 1.737 2.163; H 1.210 -0.003 2.603; C -1.109 1.186 -2.103; C 0.151 1.756 -1.445; H -0.873 0.543 -2.955; H -1.838 1.925 -2.446; H -1.737 0.551 -1.416; H -0.056 2.735 -1.000; H 0.956 1.881 -2.169; C -0.146 -2.366 -1.202; C 1.143 -1.903 -0.519; H -1.079 -1.879 -0.797; H -0.147 -2.146 -2.272; H -0.386 -3.426 -1.086; H 1.991 -1.935 -1.204; H 1.379 -2.544 0.337"}}, "rates": {"method": "Transition-state theory for this one path, with no tunnelling or recrossing. It's capped where the step or its reverse would outrun the collisions of hard spheres 5 Å across. It's the forward rate alone, in the high-pressure limit, so a small molecule at a reactor's pressure can be far slower, and a surface far faster. The rates aren't checked against measurements, and an error of 10 kJ/mol changes one 8-fold at 300 °C. The methods share their entropies, whose error can be tenfold too, and isn't in the spread.", "200 °C": {"log10_of_the_rate_per_s": {"ωB97M-V": 4.1, "PBE0-D3(BJ)": 3.6, "r²SCAN-D4": 4.3, "ωB97M(2)": 3.8, "CCSD(T)": 4.0}, "spread_across_methods_in_powers_of_ten": 0.7, "in_ωB97M-V": {"set_by": "the saddle", "ΔH_kJ_per_mol": 74, "log10_of_the_prefactor_of_exp(−ΔH/RT)_per_s": 12.2}}, "300 °C": {"log10_of_the_rate_per_s": {"ωB97M-V": 5.6, "PBE0-D3(BJ)": 5.2, "r²SCAN-D4": 5.8, "ωB97M(2)": 5.4, "CCSD(T)": 5.6}, "spread_across_methods_in_powers_of_ten": 0.6, "in_ωB97M-V": {"set_by": "the saddle", "ΔH_kJ_per_mol": 74, "log10_of_the_prefactor_of_exp(−ΔH/RT)_per_s": 12.3}}, "400 °C": {"log10_of_the_rate_per_s": {"ωB97M-V": 6.7, "PBE0-D3(BJ)": 6.4, "r²SCAN-D4": 6.9, "ωB97M(2)": 6.5, "CCSD(T)": 6.7}, "spread_across_methods_in_powers_of_ten": 0.5, "in_ωB97M-V": {"set_by": "the saddle", "ΔH_kJ_per_mol": 73, "log10_of_the_prefactor_of_exp(−ΔH/RT)_per_s": 12.4}}}, "species": [{"species": "LuEt3", "name": "triethyllutetium", "formula": "C6H15Lu", "spin": "singlet", "starts_relaxed": {"by the learned potential": 36, "by DFT, until clearly higher": 2}, "in_PBE0-D3(BJ)": {"bonds_to_the_centre": [{"ligand": "Et", "count": 3, "distances_Å": {"Lu–C": 2.277}, "bond_order": 0.75, "relaxed_force_constant_N_per_m": 164, "ligand's_intrinsic_charge_e": -0.39}], "angles_degrees": {"C–Lu–C": [117, 118, 119]}, "centre's_charge_e": {"intrinsic": 1.18, "Bader": 1.93}, "dipole_moment_D": 2.59, "highest_filled_level_eV": -5.78, "orbital_gap_eV": 4.93, "zero_point_energy_kJ_per_mol": 489.2, "entropy_at_298_K_J_per_mol_K": 473, "strongest_harmonic_infrared_bands_[cm⁻¹,km/mol]": [[2628, 227], [2641, 175], [2656, 162], [3052, 100], [3132, 69]], "atoms_Å": "Lu 0.000 0.000 0.000; C -1.595 0.236 2.140; C -0.093 0.504 2.218; H -2.000 -0.403 2.929; H -2.186 1.154 2.120; H -1.933 -0.315 1.210; H 0.109 1.500 2.612; H 0.404 -0.226 2.864; C -1.494 1.443 -1.692; C 0.003 1.695 -1.522; H -1.841 1.366 -2.725; H -2.109 2.191 -1.189; H -1.867 0.464 -1.258; H 0.198 2.730 -1.241; H 0.548 1.482 -2.445; C -0.363 -2.561 -0.694; C 1.029 -1.940 -0.610; H -1.222 -1.819 -0.669; H -0.578 -3.106 -1.616; H -0.584 -3.225 0.144; H 1.511 -1.915 -1.591; H 1.670 -2.499 0.072"}}, {"species": "LuHEt2", "name": "diethylhydridolutetium", "formula": "C4H11Lu", "spin": "singlet", "starts_relaxed": {"by the learned potential": 32, "by DFT, until clearly higher": 2}, "in_PBE0-D3(BJ)": {"bonds_to_the_centre": [{"ligand": "H", "count": 1, "distances_Å": {"Lu–H": 1.964}, "bond_order": 0.81, "relaxed_force_constant_N_per_m": 121, "ligand's_intrinsic_charge_e": -0.42}, {"ligand": "Et", "count": 2, "distances_Å": {"Lu–C": 2.266}, "bond_order": 0.75, "relaxed_force_constant_N_per_m": 166, "ligand's_intrinsic_charge_e": -0.4}], "angles_degrees": {"C–Lu–C": [118], "C–Lu–H": [117, 119]}, "centre's_charge_e": {"intrinsic": 1.22, "Bader": 1.95}, "dipole_moment_D": 3.18, "highest_filled_level_eV": -6.11, "orbital_gap_eV": 4.91, "zero_point_energy_kJ_per_mol": 338.0, "entropy_at_298_K_J_per_mol_K": 414, "strongest_harmonic_infrared_bands_[cm⁻¹,km/mol]": [[199, 140], [530, 177], [1455, 424], [2646, 208], [2655, 142]], "atoms_Å": "Lu 0.000 0.000 0.000; H 0.143 1.592 1.141; C 2.056 -1.678 -0.360; C 1.019 -1.883 0.743; H 3.099 -1.782 -0.052; H 2.063 -0.642 -0.820; H 1.894 -2.335 -1.217; H 1.468 -1.749 1.731; H 0.585 -2.881 0.695; C -0.945 0.310 -2.476; C -1.814 -0.232 -1.341; H 0.171 0.248 -2.289; H -1.027 -0.219 -3.428; H -1.119 1.371 -2.668; H -2.115 -1.265 -1.533; H -2.713 0.371 -1.217"}}, {"species": "C2H4", "name": "ethylene", "formula": "C2H4", "smiles": "C=C", "spin": "singlet"}], "run_times": ["search over shapes, conformers and spins, with the learned potential OrbMol-v2, 3 runs (6 to 22 atoms): 14 to 233 s each on 4 vCPUs (AMD EPYC).", "PBE0-D3(BJ) relaxations and vibrations, in the DFT code, 2 runs (16 to 22 atoms): 253 to 420 s each on 8 vCPUs (AMD EPYC).", "single points in four functionals, with PBE0's charges and bond orders, in the DFT code, 3 runs (16 to 22 atoms): 112 to 201 s each on 8 vCPUs (AMD EPYC).", "PBE0-D3(BJ) relaxations and vibrations, in the DFT code (6 atoms): 10 s on 4 vCPUs (AMD EPYC).", "single points in four functionals, with PBE0's charges and bond orders, in the DFT code (6 atoms): 17 s on 4 vCPUs (AMD EPYC).", "PBE0 single points without and with spin–orbit coupling, in the DFT code, 2 runs (22 atoms): 23 to 28 s each on 8 vCPUs (AMD EPYC).", "CCSD(T) in a triple-zeta basis, and MP2 in a quadruple-zeta one, in the DFT code, 2 runs (22 atoms): 616 to 622 s each on 32 vCPUs (AMD EPYC, Intel Xeon).", "PBE0 single points without and with spin–orbit coupling, in the DFT code, 2 runs (6 to 16 atoms): 3 to 27 s each on 4 vCPUs (AMD EPYC).", "CCSD(T) in a triple-zeta basis, and MP2 in a quadruple-zeta one, in the DFT code (16 atoms): 270 s on 16 vCPUs (AMD EPYC).", "CCSD(T) in a triple-zeta basis, and MP2 in a quadruple-zeta one, in the DFT code (6 atoms): 5 s on 4 vCPUs (AMD EPYC).", "search for the saddle point, with the learned potential OrbMol-v2 (22 atoms): 546 s on 4 vCPUs (AMD EPYC).", "PBE0-D3(BJ) saddle search and vibrations, in the DFT code (22 atoms): 472 s on 8 vCPUs (AMD EPYC)."]}